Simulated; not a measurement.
{"formula": "YTiBO5", "space_group": "C2/c", "property": "electric field gradients and quadrupole couplings", "method": {"name": "r²SCAN", "program": "dft", "known_error": "In our tests on 74 crystals, 83 quadrupole couplings of various elements lay typically 10% from the measured ones, and within 25% four times in five, though small ones can be far off."}, "notes": ["The gradients are for atoms at rest. Vzz is the tensor's principal value of largest size. A coupling is the size of eQVzz/h, for the isotope's tabulated quadrupole moment Q (Stone, IAEA, INDC(NDS)-0833, 2021). A site's number counts its element's sites in the structure's order.", "The remaining notes are on the crystal's structure and ground state.", "In a wide-gap oxide of Ti, V, Nb, Ta, Mo or W, the gap in r²SCAN is typically 0 to 15% below the measured edge of absorption, by our tests."], "caution": "Some of these results are doubtful; see the notes after them.", "values": {"sites": {"Y": {"Vzz_1e21_V_per_m2": 18.8, "asymmetry": 0.68}, "Ti": {"Vzz_1e21_V_per_m2": -9.8, "asymmetry": 0.22, "isotope": "49Ti", "quadrupole_coupling_size_MHz": 58.6, "highest_NQR_line_MHz": 12.5}, "B": {"Vzz_1e21_V_per_m2": 0.11, "asymmetry": 0.26, "Vzz_axis": "at 78° to its shortest bond (to O)", "isotope": "11B", "quadrupole_coupling_size_MHz": 0.108, "highest_NQR_line_MHz": 0.055}, "O1": {"Vzz_1e21_V_per_m2": 0.63, "asymmetry": 0.94, "isotope": "17O", "quadrupole_coupling_size_MHz": 0.391, "highest_NQR_line_MHz": 0.104}, "O2": {"Vzz_1e21_V_per_m2": 6.6, "asymmetry": 0.07, "isotope": "17O", "quadrupole_coupling_size_MHz": 4.08, "highest_NQR_line_MHz": 1.22}, "O3": {"Vzz_1e21_V_per_m2": 6.51, "asymmetry": 0.12, "isotope": "17O", "quadrupole_coupling_size_MHz": 4.03, "highest_NQR_line_MHz": 1.21}}}, "structure": {"cell": {"a": 6.247, "b": 8.375, "c": 6.775, "beta": 112.21}, "sites": [["Y", "4e", 0, 0.3424, 0.25], ["Ti", "4a", 0, 0, 0], ["B", "4e", 0, 0.6815, 0.25], ["O", "4e", 0, 0.0827, 0.25], ["O", "8f", 0.1044, 0.2181, 0.6277], ["O", "8f", 0.1717, 0.4279, 0.909]], "relaxed_in": "r²SCAN", "starting_structure": "a calculated one from the Alexandria database"}, "ground_state": {"method": "r²SCAN", "program": "dft", "energy_above_hull_meV_per_atom": 79, "magnetic_order": "none"}, "notes_on_the_results": {"notes": ["By Löwdin's projections, B's p orbital along the axis of Vzz holds 0.58 electrons, and the two across it 0.60 each on average. These counts move charge from anions to cations, so they compare only between sites with like neighbours, and to about 0.03 electron. In our tests an imbalance of under 0.2 electron followed the gradient poorly.", "Where the asymmetry is near 1, Vzz's sign and axis say little."]}, "run_times": {"this_property": ["r²SCAN single point with electric field gradients (16 atoms, 245 k-points): 5 s on 16 vCPUs (AMD EPYC).", "r²SCAN single point (16 atoms, 245 k-points): 7 s on 16 vCPUs (AMD EPYC).", "Together these used 3.2 vCPU-minutes."]}}